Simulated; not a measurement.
{"step": "Al(CH3CH(CH2)CH3)Cl* → AlCl* + CH3CH(CH2)CH3*", "abbreviations": {"CH3CH(CH2)CH3": "isobutyl, C4H9"}, "face": "η₂-CuAl(001)", "about": "Part of a network of reactions for the thermal atomic layer deposition of CuAl on itself. The slab was cut from the crystal at rev-vdW-DF2's lattice (a = 12.064, b = 4.085, c = 6.914 Å), and is 11.3 Å thick, with its lowest 70% of atoms held and Al and Cu outermost. That cell is monoclinic, with β = 124.9°. In rev-vdW-DF2 it had the lowest surface energy of 43 endings of 6 low-index faces that aren't polar, each in its smallest cell, at chemical potentials midway between those of the film's equilibria with its two neighbouring solids. In rev-vdW-DF2's tests of this slab with Cl, CO and an adatom, a finer k-mesh than the energies' moved an energy of adsorption by up to 0.02 eV (1.6%), a wider cell (where the site was the same) by 0.01 eV (1.1%), and more held layers by 0.05 eV (3.6%), where the percentages are of those energies' mean size. The film is taken to be this form of the crystal, though it may grow in another, or be amorphous.", "method": "Plane-wave PAW DFT in our DFT code. rev-vdW-DF2 made the structures and vibrations, from starts that learned potentials proposed, and r²SCAN+rVV10, optB88-vdW and RPBE are single points on those structures. optB88-vdW is close kin to rev-vdW-DF2, so their agreement shows little, and RPBE has no dispersion, so it binds large fragments too weakly. A star marks what is adsorbed. Each fragment is alone in its cell on a clean face, where a film that grows is crowded and rough. Energies are electronic, with no zero-point energy unless they say so. The slab is Al60Cu55, with its lowest 80 atoms held, in a cell of 1.23 nm² by 30 Å, with a dipole correction. Its k-mesh is 2×2 shifted for structures and 3×3 shifted for energies, which are extrapolated from a Gaussian smearing of 0.2 eV. Each energy had a search for lower electronic states. rev-vdW-DF2's also tested for a magnet, and the other methods have spin only where it found one. Wavenumbers are with the slab held still, so by the reduced mass the stretch of a bond to one of its atoms is too low, by up to about half where that atom is much the lighter. Reactants and products are each at their lowest found, and apart, from runs that aren't among those timed here. Atoms count as bonded within 1.22 times the sum of their covalent radii plus 0.1 Å, and hollows of different stacking aren't told apart.", "search": "The learned potential PET-MAD began 18 scans and 40 guesses with the bonds half made, and refined the lowest, which it also tried at 24 other places. Another learned potential climbed from 32 copies of the lowest tops. DFT tried 4 of the lowest paths, and a lower one may exist. Moves between sites and conformers are taken to be faster than the step. One calculator jumped between all these structures, which is the likely cause of any warning on its trajectory's energy.", "known_errors": ["Against 15 barriers of small molecules on Ru, Rh, Ir and NiAl, derived from measurements (three are those of functionals that match molecular beams, one of them RPBE), the mean absolute error was 0.41 eV (46% of the mean size) in rev-vdW-DF2, 0.50 (55%) in r²SCAN+rVV10, 0.35 (39%) in optB88-vdW and 0.16 (18%) in RPBE. On average rev-vdW-DF2 put the 7 from the gas 0.56 eV (77%) too low, the 5 splittings on the surface 0.29 eV (31%) too low and the 3 recombinations 0.28 eV (22%) too high. In rev-vdW-DF2, 29 differences between them of over 0.2 eV (0.87 on average) were 58% off, and 86% had the right sign. So rev-vdW-DF2 missed our pass mark (0.2 eV and 25%, with differences under 50% off and 85% right in sign). RPBE met it. Trends between faces are barely tested. No measured case had a halogen, a precursor or a large ligand, or was on Mo or a silicide.", "In all 26 whole reactions that were checked against tabulated enthalpies (of metal halides, carbonyls and RuO₄), all four methods put the way from the gaseous precursor to the film too far uphill, by a mean 1.6 to 1.9 eV a molecule (47% to 57% of the mean size). Their spread doesn't show this error, and how it's shared among the steps is unknown.", "A random 162 steps were searched again on PET-MAD alone, about three times as hard and from another seed. In rev-vdW-DF2 its top was over 0.1 eV lower (about 14% of a typical barrier) in 24, and that much higher in 11. Only 10 of the lower ones were converged saddles that lead to the products, and those were at most 0.5 eV lower.", "As a test of the program alone, VASP made r²SCAN+rVV10 single points on the same structures for 1099 steps of smaller fragments without spin. Its barriers differed from our DFT code's by a mean 0.004 eV (0.6% of their mean size), and by at most 0.03."], "outcome": "The top is a saddle that was converged on DFT's forces, with a negative curvature along its mode. DFT relaxations from its two sides gave the structures before and after it. Those could stop at 0.05 eV/Å, so either may be a shelf and no true minimum.", "top_above_the_reactants_eV": {"rev-vdW-DF2": 0.61, "r²SCAN+rVV10": 0.77, "optB88-vdW": 0.57, "RPBE": 0.75, "range": "0.20 eV, 30% of their mean size (0.20 eV without RPBE)"}, "reaction_energy_eV": {"rev-vdW-DF2": -0.01, "r²SCAN+rVV10": 0.1, "optB88-vdW": -0.04, "RPBE": 0.19, "range": "0.23 eV, of values near zero (0.14 eV without RPBE)", "signs": "differ"}, "rates": {"about": "By transition-state theory, at kT/h over the highest in free energy of the top and the two sides, with no tunnelling, diffusion or count of equivalent paths. Where two fragments meet, a constant is per site, and is to be multiplied by both coverages. The adsorbate's atoms vibrate harmonically on a rigid slab, with imaginary modes and those under 50 cm⁻¹ raised to that, which understates the entropy of what is loosely bound.", "°C": [200, 300, 400], "forward": {"rev-vdW-DF2_zero_point_change_to_the_top_eV": -0.04, "rev-vdW-DF2_prefactor_over_the_top_at_300_°C_per_s": "2.7e+12", "log10_rate_constant_per_s": {"rev-vdW-DF2": [6.3, 7.4, 8.2], "r²SCAN+rVV10": [4.6, 6.0, 7.0], "optB88-vdW": [6.7, 7.7, 8.5], "RPBE": [4.9, 6.2, 7.2], "range": [2.1, 1.7, 1.5], "range_without_RPBE": [2.1, 1.7, 1.5]}}, "backward": {"rev-vdW-DF2_zero_point_change_to_the_top_eV": -0.01, "rev-vdW-DF2_prefactor_over_the_top_at_300_°C_per_s": "4.9e+12", "log10_rate_constant_per_s": {"rev-vdW-DF2": [6.1, 7.3, 8.1], "r²SCAN+rVV10": [5.7, 6.9, 7.8], "optB88-vdW": [6.2, 7.4, 8.2], "RPBE": [6.8, 7.9, 8.6], "range": [1.1, 1.0, 0.8], "range_without_RPBE": [0.5, 0.5, 0.4]}}}, "in_rev-vdW-DF2": {"apart": {"Al(CH3CH(CH2)CH3)Cl*": "Al to 2 Al and 1 Cu; Cl to 1 Al", "AlCl*": "Al to 3 Al and 2 Cu; Cl to 1 Al", "CH3CH(CH2)CH3*": "C to 1 Al"}, "along_the_path": {"before": {"eV_against_the_top_on_the_structures_mesh": -0.41, "parting_Al1–C2_Å": 2.0, "bonded": "Al to 3 Al and 1 Cu; Cl to 1 Al"}, "top": {"eV_against_the_top_on_the_structures_mesh": 0.0, "parting_Al1–C2_Å": 3.33, "bonded": "Al to 2 Al; C to 1 Al"}, "after": {"eV_against_the_top_on_the_structures_mesh": -0.53, "parting_Al1–C2_Å": 4.22, "bonded": "Al to 3 Al and 2 Cu; C to 1 Al; Cl to 1 Al"}}, "at_the_top": {"bonds_to_the_slab_Å": {"Al1–Al(s)": [2.57, 2.6], "C2–Al(s)": [2.04]}, "own_bonds_Å": {"C2–C5": 1.53, "C5–C7": 1.53, "C5–C11": 1.53, "Al1–Cl15": 2.15}, "bader_charge_e": -0.95, "bader_charges_e": {"Al1": 0.61, "C2": -0.65, "C5": 0.08, "C7": 0.02, "C11": 0.02, "Cl15": -0.82}, "work_function_eV": {"clean": 4.09, "with_it": 4.58}, "largest_move_of_a_slab_atom_Å": 0.4, "wavenumbers_cm-1": "5 52 62 64 73 76 116 140 155 213 239 246 319 363 397 477 542 577 801 876 937 941 994 1037 1116 1146 1157 1224 1253 1343 1363 1386 1423 1428 1440 1445 2511 2888 2919 2921 2958 2981 2982 2996 3001", "structure_Å": "Al1 0.00 0.00 1.85; C2 -3.14 1.00 2.29; H3 -2.43 0.52 2.99; H4 -4.10 0.47 2.46; C5 -3.29 2.48 2.63; H6 -3.46 3.06 1.67; C7 -4.53 2.77 3.47; H8 -4.65 3.85 3.66; H9 -5.45 2.41 2.97; H10 -4.46 2.26 4.44; C11 -2.03 3.07 3.27; H12 -2.14 4.15 3.44; H13 -1.85 2.58 4.24; H14 -1.14 2.90 2.64; Cl15 -0.07 -0.41 3.96; Al(s) 0.37 1.91 0.18; Al(s) 0.63 -1.83 0.11; Al(s) -2.88 0.45 0.35"}}, "doubts": ["Some of these results are doubtful; see the notes after them."], "notes_on_the_results": {"doubts": ["On a rigid slab the saddle has no imaginary mode, so its lowest one is left out of the rates."]}, "run_times": ["a search for a fragment's poses with the learned potential PET-MAD (130 atoms): 1,342 s on 16 vCPUs (AMD EPYC).", "a search for a step's saddles with the learned potential PET-MAD (130 atoms): 2,953 s on 16 vCPUs (Intel Xeon).", "rev-vdW-DF2 search for a saddle and its ends in our DFT code, with the learned potential PET-MAD choosing the steps, 2 runs (130 atoms): 1,280 to 1,722 s each on 16 vCPUs (AMD EPYC, Intel Xeon).", "rev-vdW-DF2 relaxation of a slab in our DFT code (115 atoms): 109 s on 16 vCPUs (Intel Xeon).", "rev-vdW-DF2 single point on a slab in our DFT code, with a search for lower electronic states, 3 runs (115 to 130 atoms): 36 to 1,435 s each on 16 vCPUs (AMD EPYC, Intel Xeon).", "r²SCAN+rVV10 single point on a slab in our DFT code, with a search for lower electronic states, 2 runs (115 to 130 atoms): 200 to 228 s each on 16 vCPUs (AMD EPYC).", "optB88-vdW single point on a slab in our DFT code, with a search for lower electronic states, 2 runs (115 to 130 atoms): 122 to 135 s each on 16 vCPUs (Intel Xeon).", "RPBE single point on a slab in our DFT code, with a search for lower electronic states, 2 runs (115 to 130 atoms): 85 to 146 s each on 16 vCPUs (AMD EPYC, Intel Xeon).", "searches for saddles and their ends with a learned potential, and not DFT (130 atoms): 43 s on one shared H100.", "rev-vdW-DF2 force constants of an adsorbate by finite differences in our DFT code, 3 runs (130 atoms): 941 to 1,380 s each on 16 vCPUs (AMD EPYC, Intel Xeon)."]}